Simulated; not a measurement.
{"formula": "CdZnSi2P4", "space_group": "I-4", "property": "point defect", "of": {"defect": "C on P's site"}, "method": {"name": "HSE06 supercell at one k-point, with the atoms held where r²SCAN left them after a search in PBEsol, and corrected for its size", "program": "VASP 6.6.1, with our DFT code for the band gap and the permittivities, and pydefect 0.10.1 for the correction", "known_error": "Only two deep acceptors' levels were checked, which were 0.06 and 0.13 eV deeper than measured."}, "notes": ["Charges from +1 to −1 were calculated, in a supercell of 48 atoms whose images lie 10.2 Å apart. There, at one mean-value k-point, away from Γ, VASP relaxed seven defect structures with PBEsol, and then, with r²SCAN, the best at each charge that the defect held. A relaxation stops, often at its first step in the second functional, once it is predicted to gain under 4 meV more in the first or 8 meV in the second, and that gain is counted. One that runs out of steps may have up to 50 meV left. The size correction (after Kumagai and Oba) uses a static permittivity of 11.6 to 11.8 by axis.", "Only the nearest neighbours are listed, so longer bonds may be left out.", "The remaining notes are on the crystal's structure and ground state.", "The gap in r²SCAN is typically 20 to 30% too narrow, by our tests."], "values": {"host_band_gap_eV": 2.13, "stable_charges": [1, -1], "transition_levels": [{"charges": "+1/-1", "above_valence_band_eV": 0.14, "below_conduction_band_eV": 1.99}]}, "structure": {"cell": {"a": 5.527, "c": 10.512}, "sites": [["Cd", "2a", 0, 0, 0], ["Zn", "2c", 0, 0.5, 0.25], ["Si", "2b", 0, 0, 0.5], ["Si", "2d", 0, 0.5, 0.75], ["P", "8g", 0.2183, 0.2385, 0.6304]], "relaxed_in": "r²SCAN", "starting_structure": "a calculated one from the Open Quantum Materials Database"}, "ground_state": {"method": "r²SCAN", "program": "our DFT code", "energy_above_hull_meV_per_atom": 14, "magnetic_order": "none"}, "notes_on_the_results": {"notes": ["VASP then ran HSE06 on two of the defect's structures and on the perfect cell, with the atoms held. Those are the states that were stable in r²SCAN or might become so, and the hybrid hasn't tested any other charge. The valence-band top is the perfect cell's highest level, moved by r²SCAN's step from its k-point to the true top, and the gap of 2.1 eV is HSE06's by our DFT code.", "As the Fermi level rises through the gap, the defect's charge goes from +1 to −1. (+1/−1) lies 0.14 eV above the valence-band top and 1.99 eV below the conduction-band bottom. It takes more than one electron at once (negative U), and there the charge 0 lies 0.10 eV higher by a hydrogen-like estimate.", "Counting from the valence-band top, the study from r²SCAN's energies, in the same gap, has (+1/−1) at 0.08 eV.", "At a charge of −1, it has 2 Si at 1.86 Å, 1 Zn at 2.10 Å and 1 Cd at 2.29 Å, where P had 2 Si at 2.26 Å, 1 Zn at 2.40 Å and 1 Cd at 2.53 Å. At a charge of +1, it has 2 Si at 1.91 to 1.96 Å, 1 P at 1.94 Å and 1 Zn at 2.17 Å, where P had 2 Si at 2.26 Å, 1 Zn at 2.40 Å and 1 Cd at 2.53 Å (of which 1 Cd is now 3.72 Å away), and lies 0.9 Å off the site, and one P atom has moved 0.9 Å towards the defect's site."]}, "run_times": {"this_property": ["Our DFT code, r²SCAN single point (8 atoms, 4×4×4 k-mesh): 6 s on 4 vCPUs (AMD EPYC).", "Our DFT code, HSE06 single point with band energies (8 atoms, 4×4×4 k-mesh, bands at 1 k-point): 25 s on 16 vCPUs (AMD EPYC).", "Our DFT code, r²SCAN single point with band energies (8 atoms, 128 k-points, bands at 4 k-points): 14 s on 4 vCPUs (Intel Xeon).", "Our DFT code, r²SCAN DFPT Γ-point phonons, permittivity and Born charges with their ground state (8 atoms, 5×5×5 k-mesh, further k-points of its own for the field's response): 24 s on 16 vCPUs (AMD EPYC).", "pydefect, finite-size charge corrections, 9 runs: 2 to 3 s each on 4 vCPUs, summing to 23 s.", "Its runs, timed or not, include those on the perfect crystal, and the semilocal search for the defect's structures."]}}